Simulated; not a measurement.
{"formula": "Fe2IrGa", "space_group": "P4/mmm", "property": "electric field gradients and quadrupole couplings", "method": {"name": "r²SCAN", "program": "dft", "known_error": "These runs use the DFT code's usual PAW data, as the ground state did."}, "notes": ["The gradients are for atoms at rest. Vzz is the tensor's principal value of largest size. A coupling is the size of eQVzz/h, for the isotope's tabulated quadrupole moment Q (Stone, IAEA, INDC(NDS)-0833, 2021).", "Spin–orbit coupling is left out, which can move the gradients at and beside Ir. In our tests it moved some heavy elements' by next to nothing, and Bi's in Bi₂Se₃ by over half.", "The gradients are those of the magnetic state, whose order, uneven filling of the orbitals or slight distortion can give a site a gradient or an asymmetry that the structure's symmetry forbids. Where it makes a site's atoms differ, the largest is given. An NQR line leaves out the hyperfine field of that order, which would split it.", "The remaining notes are on the crystal's structure and ground state.", "r²SCAN puts the magnetic metals Cr, Fe and Co too low in energy beside many of their compounds, so one that has been made can seem unstable, most of all where that element is among its competing phases.", "r²SCAN can give a metal moments that are too large, or that the real one lacks, and can choose the wrong order."], "caution": "Some of these results are doubtful; see the notes after them.", "values": {"sites": {"Fe": {"Vzz_1e21_V_per_m2": -6.35, "asymmetry": 0.2}, "Ir": {"Vzz_1e21_V_per_m2": -25.1, "asymmetry": 0.0, "Vzz_axis": "along c", "isotope": "191Ir", "quadrupole_coupling_size_MHz": 494, "highest_NQR_line_MHz": 247}, "Ga": {"Vzz_1e21_V_per_m2": 3.41, "asymmetry": 0.0, "isotope": "69Ga", "quadrupole_coupling_size_MHz": 14.1, "highest_NQR_line_MHz": 7.06}}}, "structure": {"cell": {"a": 3.67, "c": 3.907}, "sites": [["Fe", "2e", 0, 0.5, 0.5], ["Ir", "1a", 0, 0, 0], ["Ga", "1c", 0.5, 0.5, 0]], "relaxed_in": "r²SCAN", "starting_structure": "a calculated one from the Alexandria database"}, "ground_state": {"method": "r²SCAN", "program": "dft", "energy_above_hull_meV_per_atom": 36, "magnetic_order": "ferromagnetic"}, "notes_on_the_results": {"notes": ["By Löwdin's projections in the DFT code, Ir's d orbitals hold 8.15 electrons, and dxy + dx²−y² − (dxz + dyz)/2 − dz² is −0.07, with z along the axis of Vzz. These counts move charge from anions to cations, so they compare only between sites with like neighbours, and to about 0.03 electron. A positive imbalance makes Vzz more positive, but uneven p orbitals, which aren't counted, often outweigh it.", "The gradient at Ir is less sure than the known error says.", "At Fe and Ga, a coarser mesh of k-points may change the gradient by up to a quarter, or by 0.04 × 10²¹ V/m² where it is small.", "The remaining notes are on the crystal's structure and ground state.", "Another structure of this formula, one from OQMD in space group F-43m, lies 15 meV per atom below the crystal."]}, "run_times": {"this_property": ["r²SCAN single point with electric field gradients (4 atoms, 18,000 k-points, spin-polarised): 51 s on 16 vCPUs (Intel Xeon).", "r²SCAN single point with electric field gradients on a coarser k-mesh as a check (4 atoms, 7,168 k-points, spin-polarised): 4.7 min on 4 vCPUs (Intel Xeon).", "r²SCAN single point (4 atoms, 3,888 k-points, spin-polarised): 2.0 min on 4 vCPUs (Intel Xeon).", "Together these used 40 vCPU-minutes."]}}